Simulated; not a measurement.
{"formula": "LiLa2TcO6", "space_group": "P2_1/c", "property": "magnetic ordering temperature, exchange couplings and magnons", "method": {"name": "r²SCAN fit to collinear orders' energies, with a classical Monte Carlo", "program": "The DFT code and UppASD 6.0.2", "known_error": "On insulators in our tests, it came within a quarter of the measured ordering temperature for 8 of 17, and was mostly too high."}, "notes": ["The couplings are from the energies of collinear orders, with the relaxed crystal held. 17 runs were made, in cells of up to 40 atoms. The k-meshes have 36 to 72 points.", "The Curie–Weiss temperature is much rougher than an ordering temperature, and can have the wrong sign where couplings compete.", "A coupling's neighbours are the number of such pairs that an atom of its first site has, on average.", "With the same couplings, quantum spins S would have mean-field and Curie–Weiss temperatures (S + 1)/S times as large as these classical ones.", "The remaining notes are on the crystal's structure and ground state.", "r²SCAN can choose the wrong magnetic order, or give one to a crystal that really has none."], "caution": "Some of these results are doubtful; see the notes after them.", "structure": {"cell": {"a": 5.582, "b": 5.697, "c": 9.522, "beta": 125.11}, "sites": [["Li", "2a", 0, 0, 0], ["La", "4e", 0.2347, 0.0492, 0.7469], ["Tc", "2d", 0.5, 0, 0.5], ["O", "4e", 0.1668, 0.1992, 0.4541], ["O", "4e", 0.2648, 0.7217, 0.4566], ["O", "4e", 0.3406, 0.0201, 0.2586]], "relaxed_in": "r²SCAN", "starting_structure": "a calculated one from the Alexandria database"}, "values": {"curie_temperature_K": 33, "mean_field_temperature_K": 46, "curie_weiss_temperature_K": 46, "model_keeps_the_order": true, "magnon_bandwidth_meV": 29, "spin_wave_stiffness_meV_Å2": 47, "exchange_stiffness_pJ_per_m": 0.31, "mean_spins_with_what_they_induce_μB": {"Tc": 2.0}, "chief_couplings": [{"pair": "Tc–Tc", "distance_Å": 5.55, "neighbours": 4, "J_meV": 1.65}, {"pair": "Tc–Tc", "distance_Å": 5.58, "neighbours": 2, "J_meV": -1.27}, {"pair": "Tc–Tc", "distance_Å": 5.6, "neighbours": 4, "J_meV": 1.99}]}, "ground_state": {"method": "r²SCAN", "program": "dft", "energy_above_hull_meV_per_atom": 0, "magnetic_order": "ferromagnetic"}, "notes_on_the_results": {"notes": ["They are fitted to E = −Σ J e·e over pairs of unit vectors, so a positive J favours parallel spins. There are 6 couplings, out to 8.0 Å, which take in those of longer bonds. Of the couplings, 3 are too small to tell from none, and taken as none. The fit has no separate term for one bond within that reach, at 7.98 Å, so its coupling is either missing or taken in by others. The fit misses the energies by 0.33 meV per spin, where those energies span 15 meV per spin. So large a misfit could hide weak couplings that matter, so the results are rough.", "All of one atom's couplings add up to: Tc +12.0 meV.", "In the model this order is stable against every small turn, so no spiral, canting or other order lies lower.", "The magnons are from linear spin-wave theory without anisotropy. Their stiffness is the geometric mean of three principal values that run from 16 to 110 meV Å².", "The remaining notes are on the crystal's structure and ground state.", "Without a U, the gap in r²SCAN of a compound with moments on an open d shell can be several times too narrow."]}, "run_times": {"this_property": ["r²SCAN single point, 17 runs (spin-polarised): from 12 s to 28 s (both of those: 40 atoms, 36 k-points) on 16 vCPUs, summing to 5.6 min.", "UppASD, classical Heisenberg Monte Carlo temperature scan with the model's ground state and spin waves (2 spins and 10 couplings per cell, supercells of some thousands of spins): 16 s on 16 vCPUs (AMD EPYC).", "Together these used 94 vCPU-minutes."]}}